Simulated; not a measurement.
{"formula": "BaSc2Se4", "space_group": "Cmcm", "property": "relaxed structure and formation energy", "method": {"name": "r²SCAN+rVV10", "program": "dft"}, "notes": ["A learned potential took the relaxation's first steps, and DFT finished it. No distortion of lower symmetry was looked for, except any that an order of spins or orbitals brings, so the crystal may be unstable against one.", "The hull is built from a list of measured and predicted phases of these elements, in the same method. Most of those were relaxed by a learned potential and then loosely by DFT, which in a few left the potential's cell as it was.", "In our tests the cohesive energies of 22 transition metals missed by 0.4 eV per atom on average, and a compound carries its elements' errors in proportion.", "A label such as Se1 counts that element's sites, in the structure's order.", "The formation energy is relative to bcc Ba, hcp Sc (ferromagnetic in r²SCAN+rVV10, unlike the real metal; the moments lower that metal by about 40 meV per Sc atom) and trigonal Se."], "caution": "Some of these results are doubtful; see the notes after them.", "structure": {"cell": {"a": 4.034, "b": 13.059, "c": 13.616}, "sites": [["Ba", "4c", 0, 0.1087, 0.25], ["Sc", "8f", 0, 0.3646, 0.0654], ["Se", "4a", 0, 0, 0], ["Se", "4c", 0, 0.4219, 0.25], ["Se", "8f", 0, 0.2659, 0.6074]], "relaxed_in": "r²SCAN+rVV10", "before_relaxation": {"source": "a calculated one from the Alexandria database", "space_group": "Cmcm", "cell": {"a": 4.073, "b": 13.17, "c": 13.754}, "sites": [["Ba", "4c", 0, 0.1086, 0.25], ["Sc", "8f", 0, 0.3649, 0.0655], ["Se", "4a", 0, 0, 0], ["Se", "4c", 0, 0.4213, 0.25], ["Se", "8f", 0, 0.2654, 0.6067]]}}, "values": {"formation_energy_eV_per_atom": -2.105, "energy_above_hull_meV_per_atom": 38, "cohesive_energy_eV_per_atom": 5.17, "band_gap_eV": 0.87, "gap_is_direct": false, "least_direct_gap_eV": 1.22, "density_g_per_cm3": 5.03, "volume_Å3_per_atom": 25.62, "magnetic_order": "none", "dimensions_of_bonding": 3, "is_polar": false, "nearest_neighbours_Å": {"Sc–Se": 2.62, "Ba–Se": 3.17}, "neighbours": {"Ba": "8 Se (2 at 3.17, 4 at 3.24 and 2 at 3.69 Å) [1 more Se at 4.09 Å]", "Sc": "6 Se at 2.62 to 2.83 Å [ScSe₆ octahedron, angles 83 to 97°]", "Se1": "4 Sc at 2.83 Å and 2 Ba at 3.69 Å", "Se2": "2 Sc at 2.62 Å (147° apart) and 2 Ba at 3.17 Å", "Se3": "3 Sc (1 at 2.68 and 2 at 2.70 Å) and 2 Ba at 3.24 Å"}, "shortest_distances_of_other_pairs_Å": {"Sc–Sc": 3.96}, "lowest_mixture_of_other_formulas": [{"formula": "Sc2Se3", "space_group": "Fddd", "share_of_atoms": 0.714, "formation_energy_eV_per_atom": -1.976, "structure_is_from": "the Materials Project"}, {"formula": "BaSe", "space_group": "Fm-3m", "share_of_atoms": 0.286, "formation_energy_eV_per_atom": -2.395, "structure_is_from": "the Materials Project"}], "energy_above_that_mixture_meV_per_atom": -9}, "notes_on_the_results": {"notes": ["Through its 8 Se, Ba shares faces with 2 Ba, edges with 10 Sc, and corners with 2 Ba and 4 Sc. Through its 6 Se, Sc shares edges with 5 Ba and 5 Sc, and corners with 2 Ba and 3 Sc (Sc–Se–Sc 147 to 180°).", "The crystal lies 38 meV per atom above another structure of this formula, one built by analogy with a form of BaLu₂Se₄, in space group Pnma. That structure has a formation energy of −2.143 eV per atom and 25.6 Å³ per atom, and is listed with 28 atoms in its primitive cell. On its own mesh of k-points, that structure's gap is 1.3 eV in r²SCAN+rVV10.", "No moments survive from a start with parallel spins.", "The band gap is indirect, from Γ to the zone-boundary point k = (0, 1, 0). The least direct gap lies at a point near k = (0, 1, 0.25). Here k is in the reciprocal axes of the conventional cell.", "At its size, the gap in r²SCAN+rVV10 is typically 20 to 40% too narrow, by our tests, and can be under half the real one."], "on_the_method": {"known_error": "On compounds with a large volume per atom in our tests, it missed measured formation enthalpies by 0.06 eV per atom and volumes by 1.7% on average. Its competing phases and elements may have used any of our builds. Put on one zero, their energies agreed within 0.13 meV per atom in nine of ten, but about one magnetic run in fifty ended in another state."}}, "run_times": {"relaxation_and_ground_state": ["The learned potential PET-MAD, first guess at the structure, which DFT may not use (14 atoms): 13 s on 4 vCPUs (AMD EPYC).", "r²SCAN+rVV10 single point, 2 runs (14 atoms): 15 s (24 k-points, spin-polarised) and 17 s (108 k-points) on 4 vCPUs (AMD EPYC).", "r²SCAN+rVV10 single point (14 atoms, 160 k-points): 10 s on 16 vCPUs (AMD EPYC).", "r²SCAN+rVV10 relaxation (14 atoms, 80 k-points, 6 steps): 15 s on 16 vCPUs (AMD EPYC).", "r²SCAN+rVV10 single point with band energies, 2 runs (14 atoms, 80 k-points): 8 s (bands at 22 k-points) and 15 s (bands at 85 k-points) on 16 vCPUs (AMD EPYC).", "r²SCAN+rVV10 single point with band energies (14 atoms, 80 k-points, bands at 7 k-points): 19 s on 4 vCPUs (AMD EPYC).", "Together these used 17 vCPU-minutes."]}}